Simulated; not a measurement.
{"formula": "Cs2Ag2TiS4", "space_group": "P4_2/mcm", "property": "the gap in a hybrid made for molecules, with unscreened exchange at long range", "method": {"name": "a long-range corrected hybrid, starting from the crystal as relaxed in r²SCAN+rVV10", "program": "dft", "settings": {"hybrid": "CAM-B3LYP"}, "run_in": "CAM-B3LYP", "as_run": ["The DFT code calculated the crystal as relaxed in r²SCAN+rVV10, with no atom moved, in CAM-B3LYP, which has 19% exact exchange at short range and 65% at long range, with parameters fitted to molecules."], "in_general": "CAM-B3LYP (Yanai et al., 2004) and LC-ωPBE (Vydrov and Scuseria, 2006) lack a crystal's screening. Spin–orbit coupling and zero-point motion are left out. Allowing for those, in our tests CAM-B3LYP's gaps were 1 to 3 eV too wide in semiconductors and main-group oxides, and LC-ωPBE's 4 to 5, reaching 5 and 7 with partly filled d shells. CAM-B3LYP was within about 1 eV in alkali halides and alkaline-earth fluorides. The DFT code gives the levels and the moments. Our own scripts find the band edges, taking levels between the k-mesh's points from a like hybrid of shorter range."}, "notes": ["The DFT code calculated the crystal as relaxed in r²SCAN+rVV10, with no atom moved, in CAM-B3LYP, which has 19% exact exchange at short range and 65% at long range, with parameters fitted to molecules."], "values": {"band_gap_by_CAM-B3LYP_in_eV": 5.04}, "structure": {"cell": {"a": 6.005, "c": 13.597}, "sites": [["Cs", "4i", 0.2714, 0.2714, 0], ["Ag", "4e", 0, 0.5, 0.25], ["Ti", "2b", 0, 0, 0.25], ["S", "8o", 0.2158, 0.2158, 0.3513]], "relaxed_in": "r²SCAN+rVV10", "starting_structure": "a measured one from the Crystallography Open Database"}, "notes_on_the_results": {"notes": ["Band gap (CAM-B3LYP): 5.04 eV, indirect, from M to Γ. The least direct gap is 5.69 eV, at M. r²SCAN+rVV10's own gap is 1.75 eV, and its least direct gap is 2.08 eV."]}, "run_times": {"this_calculation": ["CAM-B3LYP single point (18 atoms, 18 k-points): 2.9 min on 16 vCPUs (Intel Xeon).", "The DFT code, double-range-separated hybrid single point with band energies (18 atoms, 18 k-points, bands at 4 k-points): 2.6 min on 16 vCPUs (Intel Xeon).", "Together these used 89 vCPU-minutes."]}}